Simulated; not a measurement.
{"formula": "CsCeSiS4", "space_group": "Pnma", "property": "orbital make-up of the electronic states", "method": {"name": "r²SCAN+rVV10, with Löwdin's projections of the states", "program": "our DFT code", "known_error": "In our tests on 61 crystals, our DFT code and VASP agreed within 0.05 eV on a centre and 1 point on a share nine times in ten, but another choice of orbitals often changes a share by 10 to 60% of itself, and typically moves a centre by 0.1 eV, or by 0.3 for an early metal's d and 0.7 for a metal's p."}, "notes": ["Our DFT code projects the states on free atoms' orbitals, made orthogonal by Löwdin's method, and our own script averages over energy, so counts and shares are approximate.", "A shell's centre is the mean energy of the middle 80% of its filled states, over all its element's atoms, and its marks are the means around their 10% and 90% points. Its count includes its share of the bonds, so a formally empty shell has one too.", "Energies are from the valence-band top, and states are counted down to −12 eV, or −17 for Cs 5p, Ce 5d, Si 3p and S 3p. A shell may have gaps between its marks, so its centre is a mean and needn't be a level. Weight in a distant band can pull a mark far out, and the centre too.", "The shares of the highest filled and the lowest empty state are means over any states that are degenerate with them. Those within 0.3 eV can differ, since a flatter band nearby can outweigh that state.", "The rest of the states lies in shells that aren't named, such as most elements' outer s, or in no orbital, as between the atoms. Most metals' empty p shells aren't projected on, so their neighbours' counts and shares take in part of that weight.", "The empty d shell of Cs isn't projected on, so the other atoms' shares take in part of that weight.", "The d shell of Ce is wide enough to take in part of the neighbours' states, so its weight in the filled states can be too high.", "These states are calculated without spin–orbit coupling, which would split Ce 4f and Cs 5p.", "The remaining notes are on the crystal's structure and ground state.", "r²SCAN leaves the 4f electron of trivalent Ce at the Fermi level, which can make an insulator a metal. A partly filled 4f shell has several states in r²SCAN, and a calculation can end in one that is up to 0.1 eV per atom above the lowest.", "r²SCAN+rVV10 can choose the wrong magnetic order, or give one to a crystal that really has none."], "caution": "The crystal's structure or ground state is in some doubt; see the notes after the results.", "values": {"filled_shells": {"Cs 5p": {"electrons_per_atom": 6.0, "centre_eV": -8.84, "lower_mark_eV": -9.0, "upper_mark_eV": -8.4}, "Ce 5d": {"electrons_per_atom": 1.7, "centre_eV": null, "lower_mark_eV": null, "upper_mark_eV": -2.3}, "Ce 4f": {"electrons_per_atom": 1.2, "centre_eV": -0.34, "lower_mark_eV": -2.4, "upper_mark_eV": 0.0}, "Si 3p": {"electrons_per_atom": 2.2, "centre_eV": null, "lower_mark_eV": null, "upper_mark_eV": -4.4}, "S 3p": {"electrons_per_atom": 4.7, "centre_eV": -3.24, "lower_mark_eV": -5.8, "upper_mark_eV": -2.0}}, "shares_within_0.3_eV_of_the_valence_band_top_percent": {"Ce 4f": 97, "S 3p": 2, "Ce 5d": 1}, "shares_within_0.3_eV_of_the_conduction_band_bottom_percent": {"Ce 4f": 95, "S 3p": 2, "Ce 5d": 1, "the rest": 1}, "shares_of_the_highest_filled_state_percent": {"Ce 4f": 94, "S 3p": 5, "Ce 5d": 1}, "shares_of_the_lowest_empty_state_percent": {"Ce 4f": 96, "Ce 5d": 2, "the rest": 1}, "other_spins_edge_below_the_valence_band_top_eV": 1.51, "other_spins_edge_above_the_conduction_band_bottom_eV": 0.81, "top_and_bottom_have_opposite_spins": false}, "structure": {"cell": {"a": 17.785, "b": 6.665, "c": 6.46}, "sites": [["Cs", "4c", 0.217, 0.25, 0.0082], ["Ce", "4c", 0.4769, 0.25, 0.2118], ["Si", "4c", 0.4124, 0.25, 0.7152], ["S", "4c", 0.0283, 0.25, 0.8676], ["S", "4c", 0.3421, 0.25, 0.4539], ["S", "8d", 0.1056, 0.4988, 0.4114]], "relaxed_in": "r²SCAN+rVV10", "starting_structure": "a calculated one from the Materials Project"}, "ground_state": {"method": "r²SCAN+rVV10", "program": "our DFT code", "energy_above_hull_meV_per_atom": 0, "magnetic_order": "ferromagnetic", "kind_of_order_is_decided_in_this_method": false}, "notes_on_the_results": {"notes": ["Part of Ce 5d lies far down, among the s bands, which pull its lower mark down to −12.9 eV, and can pull its centre too, which comes out at −4.46 eV, so neither is given as a value.", "Part of Si 3p lies far down, among the s bands, which pull its lower mark down to −13.3 eV, and can pull its centre too, which comes out at −7.83 eV, so neither is given as a value.", "The highest energy at which Cs 5p holds most of the states is −8.65 eV, and the next band begins 0.85 eV above that.", "The remaining notes are on the crystal's structure and ground state.", "The magnetic order is undecided, since the lowest states are too close to rank with confidence.", "Beside the open 4f shell of trivalent Ce, the gap in r²SCAN+rVV10 usually opens at the 4f levels, and one of this size was typically a third of HSE06's in our tests."]}, "run_times": {"this_property": ["Our DFT code, r²SCAN+rVV10 single point with density of states (28 atoms, 75 k-points, 324-point k-mesh for the density of states, spin-polarised): 5.5 min on 16 vCPUs (AMD EPYC)."]}}